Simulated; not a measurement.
{"formula": "CuFeIBr3", "space_group": "P1", "property": "orbital make-up of the electronic states", "method": {"name": "r²SCAN+U+rVV10 (U = 2.5 eV on Fe), with Löwdin's projections of the states", "program": "our DFT code", "known_error": "In our tests on eleven compounds of Cr to Ni, VASP's U, which acts on other orbitals than our DFT code's, gave the d states 1 to 9 points more of the valence edge, in one made the lowest empty state another band's, and moved the d states' centre up by up to 0.4 eV and the anion's p down by up to 0.6 in the five where those were compared, while another choice of orbitals often changes a share by 10 to 60% of itself."}, "notes": ["Our DFT code projects the states on free atoms' orbitals, made orthogonal by Löwdin's method, and our own script averages over energy, so counts and shares are approximate.", "A shell's centre is the mean energy of the middle 80% of its filled states, over all its element's atoms, and its marks are the means around their 10% and 90% points. Its count includes its share of the bonds, so a formally empty shell has one too.", "Energies are from the valence-band top, and states are counted down to −12 eV, or −17 for I 5p and Br 4p. A shell may have gaps between its marks, so its centre is a mean and needn't be a level. Weight in a distant band can pull a mark far out, and the centre too.", "The U lowers the filled states of the shell that it acts on and raises the empty ones, so these figures depend on its size.", "The shares of the highest filled and the lowest empty state are means over any states that are degenerate with them. Those within 0.3 eV can differ, since a flatter band nearby can outweigh that state.", "The rest of the states lies in shells that aren't named, such as most elements' outer s, or in no orbital, as between the atoms. Most metals' empty p shells aren't projected on, so their neighbours' counts and shares take in part of that weight.", "These states are calculated without spin–orbit coupling, which would split Br 4p and I 5p.", "The remaining notes are on the crystal's structure and ground state.", "r²SCAN binds monovalent Cu in halides too weakly against divalent Cu and the metal, by 0.3 to 0.5 eV for each Cu atom in our tests against measurement. So it makes the real CuCl, CuBr and CuI unstable, and halides with less Cu too stable.", "In our tests on five chlorides and bromides, the gap in r²SCAN with a U was up to 1.5 eV too narrow.", "r²SCAN+U+rVV10 can choose the wrong magnetic order, or give one to a crystal that really has none."], "values": {"filled_shells": {"Cu 3d": {"electrons_per_atom": 9.8, "centre_eV": -0.91, "lower_mark_eV": -2.8, "upper_mark_eV": -0.2}, "Fe 3d": {"electrons_per_atom": 6.0, "centre_eV": -6.05, "lower_mark_eV": -6.8, "upper_mark_eV": -1.8}, "I 5p": {"electrons_per_atom": 5.4, "centre_eV": -2.2, "lower_mark_eV": -4.1, "upper_mark_eV": -0.4}, "Br 4p": {"electrons_per_atom": 5.5, "centre_eV": -2.95, "lower_mark_eV": -4.6, "upper_mark_eV": -1.1}}, "shares_within_0.3_eV_of_the_valence_band_top_percent": {"Cu 3d": 59, "Br 4p": 21, "I 5p": 14, "Fe 3d": 4, "the rest": 2}, "shares_within_0.3_eV_of_the_conduction_band_bottom_percent": {"Fe 3d": 70, "Br 4p": 15, "I 5p": 8, "Cu 3d": 4, "the rest": 3}, "shares_of_the_highest_filled_state_percent": {"Cu 3d": 52, "Br 4p": 24, "I 5p": 21, "Fe 3d": 1, "the rest": 2}, "shares_of_the_lowest_empty_state_percent": {"Fe 3d": 70, "Br 4p": 15, "I 5p": 9, "Cu 3d": 3, "the rest": 3}}, "structure": {"cell": {"a": 5.706, "b": 5.759, "c": 6.714, "alpha": 114, "beta": 114.86, "gamma": 90.42}, "sites": [["Cu", "1a", 0, 0, 0], ["Fe", "1a", 0.7373, 0.2306, 0.488], ["I", "1a", 0.1374, 0.6139, 0.7467], ["Br", "1a", 0.379, 0.362, 0.2443], ["Br", "1a", 0.625, 0.1221, 0.7471], ["Br", "1a", 0.8666, 0.8759, 0.2482]], "relaxed_in": "r²SCAN+U+rVV10 (U = 2.5 eV on Fe)", "starting_structure": "a calculated one from the Open Quantum Materials Database"}, "ground_state": {"method": "r²SCAN+U+rVV10", "program": "our DFT code", "energy_above_hull_meV_per_atom": 91, "magnetic_order": "antiferromagnetic"}, "run_times": {"this_property": ["Our DFT code, r²SCAN+U+rVV10 single point with density of states (12 atoms, 75 k-points, 500-point k-mesh for the density of states, spin-polarised): 2.9 min on 16 vCPUs (Intel Xeon)."]}}